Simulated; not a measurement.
{"material": "amorphous Si₉₄Al₆ oxide", "family": "silicate glasses and oxynitrides", "design": {"base": "Si", "second": "Al", "second_percent": 6, "third": null, "third_percent": 0, "fourth": null, "fourth_percent": 0, "nitrogen": 0}, "nominal_atomic_percent": {"Al": 2.02, "O": 66.33, "Si": 31.65}, "method": "One cell of this glass, which learned potentials quenched from the melt and DFT then relaxed. One cell's values scatter about the glass's. Springs kept the hot anions from pairing. So fast a quench leaves more disorder than a real glass has, and the composition may really crystallise or unmix. VASP then calculated the cells in r²SCAN+rVV10 at one k-point, without spin. A cell counts as relaxed if no force is over 0.15 eV/Å. A learned potential proposes how the ions follow a strain or a field, and directions in which it slides are pinned. That can leave one cell's modulus a fifth too high. The moduli are Voigt's averages, an upper bound. Neighbours are counted within 1.32 times the cation's usual distance to its three nearest anions, and their means are over the cations. The mean bond length averages each kind of bond's median. The formation energy is from the elements' crystals and molecules, whose runs had their own cutoff and k-meshes, with no correction. The electrons' responses are plain r²SCAN's. The spectrum is of independent electrons on a finer mesh, with the empty bands raised by HSE06's shift. Tauc's line is fitted where α is 30,000 to 200,000 per cm, and no gap is given where it ends well below the cells' lowest transitions. The index is at 633 nm, from ε∞ in a finite field, with that spectrum's dispersion.", "check_against_measurements": {"summary": "Against measurements on dense films and bulk glasses of oxides and oxynitrides, this method's mean error, and its root-mean-square error in a change, were: density 1% low and 5% (45 cases); Young's modulus 18% low and 21% (29 cases); index 1% high and 3% (34 cases); dielectric constant κ 3% low and 37% (76 cases); Tauc gap 13% low and 23% (31 cases, and 1 with no value). Over amorphous materials of all sorts, they were 1% high and 2% for 50 bond lengths, and 1% high and 13% for 53 coordination numbers. No formation energy or thermal conductivity was compared.", "properties": {"density": {"bar": "met", "least_change_taken_as_resolved": "12%"}, "Young's modulus": {"bar": "missed, with an error in a change of 21% (23% among films), against a bar of 11% and 64% for predicting no change", "least_change_taken_as_resolved": "26%"}, "refractive index": {"bar": "missed, with an error in a change of 4.1% among films, against a bar of 3.5% and 19% for predicting no change", "least_change_taken_as_resolved": "7%"}, "dielectric constant κ": {"bar": "missed, with an error in a change of 37% (45% among films), against a bar of 15% and 90% for predicting no change", "least_change_taken_as_resolved": "57%"}, "Tauc gap": {"bar": "missed, with an error in a change of 23%, against a bar of 9% and 39% for predicting no change", "least_change_taken_as_resolved": "26%"}, "mean bond length": {"bar": "missed, with an error in a change of 2.7% among films, against a bar of 2% and 22% for predicting no change", "least_change_taken_as_resolved": "4%"}, "mean coordination number": {"bar": "missed, with an error in a change of 13% (15% among films), against a bar of 10% and 69% for predicting no change", "least_change_taken_as_resolved": "17%"}}}, "atoms_in_the_cell": {"Al": 2, "O": 67, "Si": 32}, "density_g_per_cm3": 2.115, "youngs_modulus_gpa": 70.907, "mean_coordination": 4.029, "mean_bond_length_angstrom": 1.63, "formation_energy_ev_per_atom": -2.955, "static_dielectric_constant": 3.79, "refractive_index": 1.442, "tauc_gap_ev": 7.685, "bulk_modulus_gpa": 43.314, "shear_modulus_gpa": 28.891, "electronic_dielectric_constant": 2.06, "hse06_gap_between_levels_at_gamma_ev": 7.062, "failures": [], "structure_from_the_learned_potential": {"cubic_cell_side_angstrom": 11.691, "positions_angstrom": {"Al": [[9.055, 9.46, 1.911], [9.509, 5.783, 4.443]], "O": [[0.637, 0.864, 8.574], [9.656, 4.595, 10.377], [9.185, 4.017, 7.717], [11.087, 6.798, 4.476], [8.188, 8.473, 0.771], [0.881, 7.318, 6.328], [7.53, 3.537, 0.974], [1.923, 9.181, 8.032], [7.563, 1.422, 3.462], [6.559, 5.51, 2.375], [4.02, 1.364, 5.746], [2.141, 6.405, 11.269], [0.396, 9.477, 4.361], [5.408, 9.806, 0.18], [1.983, 5.903, 2.054], [6.32, 7.294, 9.435], [7.726, 8.337, 7.351], [3.467, 8.781, 10.222], [10.636, 2.113, 6.519], [6.126, 3.505, 3.92], [3.504, 7.469, 6.593], [9.977, 8.789, 5.81], [1.599, 0.108, 5.158], [11.647, 3.252, 8.527], [1.032, 10.442, 0.875], [4.215, 5.714, 9.732], [3.231, 7.369, 3.93], [8.956, 4.769, 3.168], [4.976, 7.249, 0.025], [2.802, 9.55, 5.362], [2.212, 11.003, 9.955], [3.167, 8.94, 1.133], [8.364, 6.853, 5.19], [2.05, 6.812, 8.677], [2.849, 0.084, 7.538], [11.113, 5.729, 8.615], [5.211, 0.259, 10.54], [1.084, 4.901, 6.85], [5.231, 8.772, 4.993], [7.635, 9.528, 5.114], [8.533, 3.184, 5.26], [8.485, 8.769, 9.808], [2.405, 10.623, 3.046], [3.204, 1.699, 9.58], [10.312, 9.544, 0.228], [8.336, 10.94, 2.282], [10.128, 7.163, 10.936], [5.015, 3.708, 1.342], [1.578, 5.374, 4.504], [6.36, 5.137, 11.063], [9.955, 8.672, 3.123], [0.489, 7.847, 1.094], [3.565, 11.53, 0.9], [6.551, 1.812, 5.907], [6.142, 0.425, 1.361], [8.871, 5.767, 0.888], [6.033, 10.978, 3.694], [8.566, 6.307, 8.688], [1.842, 4.517, 9.476], [0.761, 8.932, 10.404], [5.578, 2.756, 10.584], [11.539, 5.368, 0.496], [5.383, 1.396, 8.167], [4.032, 4.97, 3.422], [10.563, 4.765, 5.572], [5.705, 11.066, 6.323], [1.583, 2.196, 6.593]], "Si": [[1.102, 6.368, 0.812], [0.252, 9.188, 0.221], [4.848, 1.584, 9.697], [2.63, 5.871, 9.841], [7.994, 4.868, 1.886], [0.657, 4.692, 8.381], [7.047, 0.089, 2.688], [5.105, 11.391, 0.353], [2.209, 0.554, 8.952], [0.248, 2.049, 7.517], [5.38, 0.958, 6.588], [9.186, 8.445, 11.223], [5.401, 4.421, 2.782], [2.097, 9.43, 9.624], [6.115, 3.703, 0.118], [2.548, 10.413, 1.481], [0.491, 5.842, 5.618], [1.741, 10.347, 4.472], [4.266, 8.682, 11.65], [7.765, 7.687, 8.812], [9.617, 5.117, 8.834], [3.737, 8.249, 5.185], [2.709, 5.897, 3.485], [2.526, 0.939, 6.193], [2.08, 7.71, 7.351], [5.507, 6.355, 10.473], [10.074, 5.654, 11.54], [8.406, 8.318, 5.872], [9.732, 3.458, 6.295], [6.137, 10.116, 5.062], [7.194, 2.499, 4.607], [10.823, 8.486, 4.455]]}}, "structure_relaxed_by_dft": {"cubic_cell_side_angstrom": 11.67, "positions_angstrom": {"Al": [[9.031, 9.435, 1.897], [9.503, 5.773, 4.429]], "O": [[0.632, 0.857, 8.565], [9.63, 4.585, 10.354], [9.169, 4.019, 7.694], [11.069, 6.784, 4.459], [8.16, 8.44, 0.767], [0.874, 7.298, 6.319], [7.528, 3.522, 0.974], [1.913, 9.162, 8.023], [7.565, 1.427, 3.442], [6.554, 5.503, 2.369], [4.016, 1.346, 5.728], [2.132, 6.415, 11.248], [0.406, 9.451, 4.35], [5.403, 9.79, 0.19], [1.976, 5.887, 2.051], [6.297, 7.296, 9.42], [7.698, 8.332, 7.323], [3.472, 8.761, 10.203], [10.622, 2.107, 6.501], [6.112, 3.497, 3.914], [3.501, 7.452, 6.585], [9.967, 8.769, 5.806], [1.576, 0.109, 5.167], [11.612, 3.247, 8.516], [1.018, 10.431, 0.892], [4.21, 5.691, 9.725], [3.201, 7.363, 3.927], [8.952, 4.75, 3.163], [4.965, 7.226, 0.04], [2.805, 9.542, 5.367], [2.213, 10.983, 9.952], [3.153, 8.926, 1.133], [8.357, 6.835, 5.179], [2.047, 6.787, 8.661], [2.846, 0.078, 7.534], [11.092, 5.729, 8.599], [5.193, 0.257, 10.511], [1.088, 4.881, 6.845], [5.227, 8.751, 4.964], [7.633, 9.514, 5.079], [8.52, 3.189, 5.245], [8.47, 8.766, 9.78], [2.417, 10.613, 3.053], [3.193, 1.709, 9.566], [10.282, 9.525, 0.237], [8.31, 10.918, 2.248], [10.109, 7.151, 10.906], [5.011, 3.705, 1.332], [1.573, 5.344, 4.495], [6.369, 5.13, 11.039], [9.931, 8.657, 3.115], [0.477, 7.835, 1.109], [3.556, 11.517, 0.896], [6.551, 1.794, 5.888], [6.127, 0.451, 1.348], [8.857, 5.76, 0.887], [6.018, 10.972, 3.679], [8.538, 6.306, 8.668], [1.832, 4.499, 9.478], [0.759, 8.914, 10.397], [5.576, 2.751, 10.559], [11.521, 5.354, 0.49], [5.37, 1.391, 8.144], [4.029, 4.97, 3.418], [10.556, 4.759, 5.562], [5.705, 11.03, 6.314], [1.594, 2.2, 6.603]], "Si": [[1.097, 6.359, 0.813], [0.244, 9.175, 0.233], [4.837, 1.585, 9.673], [2.625, 5.854, 9.831], [7.987, 4.853, 1.883], [0.655, 4.684, 8.375], [7.034, 0.1, 2.669], [5.096, 11.377, 0.349], [2.204, 0.554, 8.948], [0.246, 2.043, 7.51], [5.377, 0.945, 6.571], [9.159, 8.428, 11.197], [5.392, 4.415, 2.776], [2.096, 9.411, 9.613], [6.116, 3.695, 0.111], [2.539, 10.403, 1.486], [0.489, 5.818, 5.61], [1.741, 10.333, 4.473], [4.262, 8.664, 11.639], [7.738, 7.688, 8.788], [9.592, 5.119, 8.815], [3.731, 8.235, 5.178], [2.699, 5.883, 3.481], [2.523, 0.935, 6.188], [2.074, 7.692, 7.34], [5.5, 6.344, 10.458], [10.056, 5.643, 11.517], [8.392, 8.306, 5.853], [9.72, 3.452, 6.278], [6.13, 10.097, 5.038], [7.187, 2.494, 4.593], [10.807, 8.469, 4.443]]}}, "run_times": ["melt and quench on the learned potential PET-MAD-S 1.6 (with VASP's single points, to correct its pressure), 6 runs (101 atoms): 4,944 to 7,019 s each on 4 vCPUs (AMD EPYC).", "r²SCAN+rVV10 relaxation in VASP, 6 runs (101 atoms): 194 to 413 s each on 16 vCPUs (AMD EPYC, Intel Xeon).", "r²SCAN response to a field in VASP, 4 runs (101 atoms): 1,042 to 2,317 s each on 16 vCPUs (AMD EPYC).", "r²SCAN+rVV10 force constants in VASP, 4 runs (101 atoms): 458 to 808 s each on 16 vCPUs (AMD EPYC, Intel Xeon).", "r²SCAN+rVV10 elastic constants in VASP, 6 runs (101 atoms): 796 to 1,877 s each on 16 vCPUs (AMD EPYC).", "HSE06 levels in VASP, 4 runs (101 atoms): 151 to 207 s each on 16 vCPUs (AMD EPYC).", "r²SCAN optical spectrum in VASP, 4 runs (101 atoms): 514 to 1,076 s each on 16 vCPUs (AMD EPYC).", "r²SCAN response to a field in VASP (again, by damped steps, as the Born charges had missed their sum rule), 3 runs (101 atoms): 1,732 to 3,153 s each on 16 vCPUs (AMD EPYC, Intel Xeon)."]}